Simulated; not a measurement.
{"formula": "CaAlO(BO3)", "space_group": "Ccc2", "property": "quasiparticle band gap", "method": {"name": "G₀W₀ from r²SCAN, without phonons or spin–orbit coupling", "program": "dft", "known_error": "In our tests on 11 crystals to which it gave over 7 eV, G₀W₀ from r²SCAN missed the measured band gap by 0.45 eV on average and by up to 0.9, and was too wide in all five oxides and too narrow in three of four fluorides."}, "notes": ["Excitons absorb light below this gap: by some tens of meV in a covalent semiconductor, by up to several tenths of an eV in an oxide, and by 1 to 4 eV where molecular ions or separate groups, such as NO₂⁻ or VO₄³⁻, hold them.", "The DFT code gives the quasiparticle levels, and our own scripts extrapolate them in plane waves and k-points and interpolate them onto a denser mesh of k-points.", "Coordinates of k are in the reciprocal axes of the conventional cell."], "caution": "Some of these results are doubtful; see the notes after them.", "structure": {"cell": {"a": 8.259, "b": 15.232, "c": 5.751}, "sites": [["Ca", "8d", 0.1426, 0.093, 0], ["Al", "8d", 0.0136, 0.294, 0.2713], ["B", "8d", 0.2368, 0.39, 0.5342], ["O", "8d", 0.0316, 0.2332, 0.018], ["O", "8d", 0.131, 0.0579, 0.5632], ["O", "8d", 0.1511, 0.3671, 0.7316], ["O", "8d", 0.1881, 0.3611, 0.3169]], "relaxed_in": "r²SCAN", "starting_structure": "a measured one from the Crystallography Open Database"}, "values": {"band_gap_eV": 7.99, "gap_type": "direct, or nearly so", "valence_top_at": "Γ", "conduction_bottom_at": "Γ", "least_direct_gap_eV": 7.99, "numerical_error_eV": 0.1, "quasiparticle_weight_at_valence_top": 0.8, "quasiparticle_weight_at_conduction_bottom": 0.88, "gap_between_the_same_states_in_r²SCAN_eV": 5.46, "gap_between_the_same_states_with_bare_exchange_eV": 14.6}, "ground_state": {"method": "r²SCAN", "program": "dft", "energy_above_hull_meV_per_atom": 10, "band_gap_eV": 5.46, "magnetic_order": "none"}, "notes_on_the_results": {"notes": ["Other k-points, in another valley or along a flat band, lie so near an edge in energy that whether the gap is direct is too close to tell. Taken at face value, the valence band is about as high at the zone-boundary point k = (0, 1, 0) as at Γ.", "On 24 k-points, with the screening and the empty bands cut off at 100 eV, G₀W₀'s gap is an unconverged 7.33 eV. Extrapolating the mesh, from 9 and 24 points, changes that by −0.01 eV. Extrapolating the basis, by runs with harder PAW files and cutoffs of up to 260 eV on a coarser mesh, and by a remainder that is fitted to higher cutoffs in small cells, changes it by +0.66 eV. The numerical error is about ±0.10 eV, mostly from the basis.", "Leaving out phonons usually makes so wide a gap wider than the real one, but G₀W₀ itself can fall short here, and the two errors then partly cancel: against measured gaps with the phonons' narrowing removed, G₀W₀ from r²SCAN was 0.3 eV too narrow in MgO and 0.9 in LiF."]}, "run_times": {"this_property": ["G₀W₀@r²SCAN quasiparticle energies with their ground state, 4 runs (28 atoms): from 21 s (2 k-points, 901 bands, 100 eV screening cutoff) to 92 s (2 k-points, 1,837 bands, 165 eV screening cutoff) on 4 vCPUs (AMD EPYC), summing to 4.2 min.", "G₀W₀@r²SCAN quasiparticle energies with their ground state, 2 runs (28 atoms): 85 s (2 k-points, 3,539 bands, 260 eV screening cutoff) and 1.7 min (24 k-points, 901 bands, 100 eV screening cutoff) on 16 vCPUs (AMD EPYC).", "r²SCAN single point with band energies (28 atoms, 24 k-points, bands at 8 k-points): 24 s on 4 vCPUs (AMD EPYC).", "Together these used 68 vCPU-minutes."]}}